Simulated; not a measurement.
{"formula": "ZrV2", "space_group": "Fd-3m", "property": "magnetic order and moments", "units": {"net spin moment": "μB per formula unit", "spin moment of V": "μB"}, "notes": ["An atom's calculated moment is the spin within a sphere whose radius is about 0.4 of its shortest bond. That isn't what is measured: in an ionic crystal it leaves out part of the ion's spin, a tenth in one test. So no difference from a measured moment is worked out.", "The measured volume is a single paper's, mostly at room temperature, and other papers' can differ from it by 1 or 2%.", "A hybrid's magnetic order is among a few collinear orders from r²SCAN's search.", "A ground state's net spin moment is of the spins alone.", "A ground state's spin moment of V is of the spin within an atomic sphere.", "A ground state's magnetic order is among collinear orders.", "The starting structure is a measured one from the Crystallography Open Database, with 6 atoms in the primitive cell.", "Each ground state has the lowest of a few collinear magnetic orders, which needn't be the real crystal's.", "A method without structure_from relaxed the crystal itself. Its time sums all of its runs on this crystal, with any search of magnetic orders. A method with structure_from starts from that ground state, whose runs its time leaves out, and so does one with relaxed_again_from, which then relaxes the crystal by its own method. Runs on elements and free atoms, which many crystals share, are mostly left out too. Machines differ, so like runs' times can differ severalfold. K-points are counted before symmetry."], "calculated": {"the local density approximation": [{"method": "LDA", "program": "our DFT code", "values": {"magnetic order": "none", "net spin moment": 0.0, "spin moment of V": 0.0}, "volume_above_measured_percent": -10.1, "vCPU_hours": 0.19, "longest_run": "Our DFT code, LDA single point (12 atoms, 216 k-points, spin-polarised, light settings): 57 s on 4 vCPUs (Intel Xeon)"}], "GGAs": [{"method": "BLYP", "program": "our DFT code", "values": {"magnetic order": "none", "net spin moment": 0.0, "spin moment of V": 0.0}, "volume_above_measured_percent": -0.5, "vCPU_hours": 0.25, "longest_run": "Our DFT code, BLYP single point (12 atoms, 216 k-points, spin-polarised, light settings): 43 s on 4 vCPUs (Intel Xeon)"}, {"method": "PBE", "program": "our DFT code", "values": {"magnetic order": "none", "net spin moment": 0.0, "spin moment of V": 0.0}, "volume_above_measured_percent": -3.5, "vCPU_hours": 0.25, "longest_run": "Our DFT code, PBE single point (12 atoms, 216 k-points, spin-polarised, light settings): 75 s on 4 vCPUs (Intel Xeon)"}, {"method": "PBEsol", "program": "our DFT code", "values": {"magnetic order": "none", "net spin moment": 0.0, "spin moment of V": 0.0}, "volume_above_measured_percent": -7.2, "vCPU_hours": 0.19, "longest_run": "Our DFT code, PBEsol single point (12 atoms, 216 k-points, spin-polarised, light settings): 35 s on 4 vCPUs (Intel Xeon)"}, {"method": "revPBE", "program": "our DFT code", "values": {"magnetic order": "none", "net spin moment": 0.0, "spin moment of V": 0.0}, "volume_above_measured_percent": -1.8, "vCPU_hours": 0.26, "longest_run": "Our DFT code, revPBE single point (12 atoms, 216 k-points, spin-polarised, light settings): 75 s on 4 vCPUs (Intel Xeon)"}, {"method": "RPBE", "program": "our DFT code", "values": {"magnetic order": "none", "net spin moment": 0.0, "spin moment of V": 0.0}, "volume_above_measured_percent": -1.1, "vCPU_hours": 0.34, "longest_run": "Our DFT code, RPBE single point (12 atoms, 256 k-points, spin-polarised, light settings): 95 s on 4 vCPUs (Intel Xeon)"}], "GGAs with dispersion forces": [{"method": "BEEF-vdW", "program": "VASP 6.6.1", "values": {"magnetic order": "none", "net spin moment": 0.0, "spin moment of V": 0.0}, "volume_above_measured_percent": -3.0}, {"method": "optB86b-vdW", "program": "VASP 6.6.1", "values": {"magnetic order": "none", "net spin moment": 0.0, "spin moment of V": 0.0}, "volume_above_measured_percent": -5.7}, {"method": "optB88-vdW", "program": "VASP 6.6.1", "values": {"magnetic order": "none", "net spin moment": 0.0, "spin moment of V": 0.0}, "volume_above_measured_percent": -4.6}, {"method": "PBE+D3", "program": "our DFT code", "values": {"magnetic order": "none", "net spin moment": 0.0, "spin moment of V": 0.0}, "volume_above_measured_percent": -7.7, "vCPU_hours": 0.16, "longest_run": "Our DFT code, PBE+D3 single point (12 atoms, 216 k-points, spin-polarised, light settings): 22 s on 4 vCPUs (AMD EPYC)"}, {"method": "rev-vdW-DF2", "program": "VASP 6.6.1", "values": {"magnetic order": "none", "net spin moment": 0.0, "spin moment of V": 0.0}, "volume_above_measured_percent": -5.5}, {"method": "revPBE+D3", "program": "our DFT code", "values": {"magnetic order": "none", "net spin moment": 0.0, "spin moment of V": 0.0}, "volume_above_measured_percent": -9.7, "vCPU_hours": 0.31, "longest_run": "Our DFT code, revPBE+D3 single point (12 atoms, 256 k-points, spin-polarised, light settings): 78 s on 4 vCPUs (Intel Xeon)"}, {"method": "rVV10", "program": "VASP 6.6.1", "values": {"magnetic order": "none", "net spin moment": 0.0, "spin moment of V": 0.0}, "volume_above_measured_percent": -2.1}, {"method": "vdW-DF-cx", "program": "VASP 6.6.1", "values": {"magnetic order": "none", "net spin moment": 0.0, "spin moment of V": 0.0}, "volume_above_measured_percent": -6.8}, {"method": "vdW-DF2", "program": "VASP 6.6.1", "values": {"magnetic order": "none", "net spin moment": 0.0, "spin moment of V": 0.0}, "volume_above_measured_percent": 1.4}, {"method": "vdW-DF3-opt2", "program": "VASP 6.6.1", "values": {"magnetic order": "none", "net spin moment": 0.0, "spin moment of V": 0.0}, "volume_above_measured_percent": -5.9}], "meta-GGAs": [{"method": "LAK", "program": "VASP 6.6.1", "qualified_as": {"magnetic order": "undecided", "net spin moment": "in its own antiferromagnetic order"}, "values": {"magnetic order": "antiferromagnetic", "net spin moment": 0.0, "spin moment of V": 1.53}, "volume_above_measured_percent": 7.2, "notes_on_the_results": {"notes": ["Its relaxed structure has space group I4_1/amd, to within 0.1 Å."]}}, {"method": "MS2", "program": "VASP 6.6.1", "qualified_as": {"magnetic order": "undecided", "net spin moment": "in its own antiferromagnetic order"}, "notes": ["In our tests on magnetic metals, MS2's runs in VASP on one structure settled in states up to 0.17 eV per atom apart."], "values": {"magnetic order": "antiferromagnetic", "net spin moment": 0.0, "spin moment of V": 0.55}, "volume_above_measured_percent": -4.1}, {"method": "revTPSS", "program": "VASP 6.6.1", "values": {"magnetic order": "none", "net spin moment": 0.0, "spin moment of V": 0.0}, "volume_above_measured_percent": -5.9}, {"method": "r²SCAN", "program": "our DFT code", "qualified_as": {"magnetic order": "undecided", "net spin moment": "in its own antiferromagnetic order"}, "notes": ["In our tests r²SCAN made most magnetic metals' net moments too large, a few by over half. A weak moment can be several times too large, and even a large one may not be real."], "values": {"magnetic order": "antiferromagnetic", "net spin moment": 0.0, "spin moment of V": 1.19}, "volume_above_measured_percent": -0.8, "vCPU_hours": 0.86, "longest_run": "Our DFT code, r²SCAN single point (12 atoms, 216 k-points, spin-polarised, light settings): 2.7 min on 4 vCPUs (Intel Xeon)"}, {"method": "r²SCAN", "program": "VASP 6.6.1", "qualified_as": {"magnetic order": "undecided", "net spin moment": "in its own antiferromagnetic order"}, "notes": ["In our tests r²SCAN made most magnetic metals' net moments too large, a few by over half. A weak moment can be several times too large, and even a large one may not be real."], "values": {"magnetic order": "antiferromagnetic", "net spin moment": 0.0, "spin moment of V": 1.26}, "volume_above_measured_percent": 0.9, "notes_on_the_results": {"notes": ["Its relaxed structure has space group I4_1/amd, to within 0.1 Å."]}}, {"method": "r²SCAN+D3", "program": "our DFT code", "qualified_as": {"magnetic order": "undecided", "net spin moment": "in its own antiferromagnetic order"}, "notes": ["In our tests, without D3, r²SCAN made most magnetic metals' net moments too large, a few by over half. A weak moment can be several times too large, and even a large one may not be real."], "values": {"magnetic order": "antiferromagnetic", "net spin moment": 0.0, "spin moment of V": 1.05}, "volume_above_measured_percent": -3.3, "vCPU_hours": 0.86, "longest_run": "Our DFT code, r²SCAN+D3 single point (12 atoms, 256 k-points, spin-polarised, light settings): 3.7 min on 4 vCPUs (AMD EPYC)"}, {"method": "r²SCAN+D4", "program": "our DFT code", "qualified_as": {"magnetic order": "undecided", "net spin moment": "in its own antiferromagnetic order"}, "notes": ["In our tests, without D4, r²SCAN made most magnetic metals' net moments too large, a few by over half. A weak moment can be several times too large, and even a large one may not be real."], "values": {"magnetic order": "antiferromagnetic", "net spin moment": 0.0, "spin moment of V": 1.15}, "volume_above_measured_percent": -1.5, "vCPU_hours": 0.65, "longest_run": "Our DFT code, r²SCAN+D4 single point (12 atoms, 256 k-points, spin-polarised, light settings): 1.9 min on 4 vCPUs (AMD EPYC)"}, {"method": "r²SCAN+rVV10", "program": "our DFT code", "qualified_as": {"magnetic order": "undecided", "net spin moment": "in its own antiferromagnetic order"}, "notes": ["In our tests, without rVV10, r²SCAN made most magnetic metals' net moments too large, a few by over half. A weak moment can be several times too large, and even a large one may not be real."], "values": {"magnetic order": "antiferromagnetic", "net spin moment": 0.0, "spin moment of V": 1.12}, "volume_above_measured_percent": -1.9, "vCPU_hours": 1.2, "longest_run": "Our DFT code, r²SCAN+rVV10 single point (12 atoms, 256 k-points, spin-polarised, light settings): 2.1 min on 16 vCPUs (AMD EPYC)"}, {"method": "SCAN", "program": "VASP 6.6.1", "qualified_as": {"magnetic order": "undecided"}, "values": {"magnetic order": "ferrimagnetic", "net spin moment": 0.83, "spin moment of V": 1.49}, "volume_above_measured_percent": -1.8}], "hybrid functionals": [{"method": "B3LYP", "program": "our DFT code", "qualified_as": {"magnetic order": "undecided", "net spin moment": "in its own antiferromagnetic order"}, "values": {"magnetic order": "antiferromagnetic", "net spin moment": 0.0, "spin moment of V": 1.72}, "volume_above_measured_percent": 4.9, "vCPU_hours": 8.7, "longest_run": "Our DFT code, B3LYP relaxation (6 atoms, 5×5×5 k-mesh, spin-polarised, 12 steps): 12 min on 16 vCPUs (AMD EPYC)", "notes_on_the_results": {"notes": ["Its relaxed structure has space group I4_1/amd."]}}, {"method": "HSE06", "program": "our DFT code", "qualified_as": {"magnetic order": "undecided"}, "values": {"magnetic order": "ferrimagnetic", "net spin moment": 0.14, "spin moment of V": 1.82}, "volume_above_measured_percent": 3.0, "vCPU_hours": 7.8, "longest_run": "Our DFT code, HSE06 relaxation (6 atoms, 5×5×5 k-mesh, spin-polarised, 10 steps): 12 min on 16 vCPUs (AMD EPYC)"}, {"method": "HSE06+D3", "program": "our DFT code", "qualified_as": {"magnetic order": "undecided"}, "values": {"magnetic order": "ferrimagnetic", "net spin moment": 0.41, "spin moment of V": 1.66}, "volume_above_measured_percent": -4.1, "vCPU_hours": 6.0, "longest_run": "Our DFT code, HSE06+D3 relaxation (6 atoms, 5×5×5 k-mesh, spin-polarised, 11 steps): 11 min on 16 vCPUs (AMD EPYC)"}, {"method": "HSEsol", "program": "our DFT code", "qualified_as": {"magnetic order": "undecided"}, "values": {"magnetic order": "ferrimagnetic", "net spin moment": 0.4, "spin moment of V": 1.69}, "volume_above_measured_percent": -1.0, "vCPU_hours": 11, "longest_run": "Our DFT code, HSEsol relaxation (6 atoms, 5×5×5 k-mesh, spin-polarised, 11 steps): 22 min on 16 vCPUs (AMD EPYC)"}, {"method": "PBE0", "program": "our DFT code", "qualified_as": {"magnetic order": "undecided", "net spin moment": "in its own antiferromagnetic order"}, "values": {"magnetic order": "antiferromagnetic", "net spin moment": 0.0, "spin moment of V": 1.98}, "volume_above_measured_percent": 3.9, "vCPU_hours": 5.0, "longest_run": "Our DFT code, PBE0 relaxation (6 atoms, 5×5×5 k-mesh, spin-polarised, 7 steps): 6.2 min on 16 vCPUs (AMD EPYC)"}, {"method": "r²SCANh", "program": "our DFT code", "qualified_as": {"magnetic order": "undecided"}, "values": {"magnetic order": "ferrimagnetic", "net spin moment": 0.14, "spin moment of V": 1.7}, "volume_above_measured_percent": 2.6, "vCPU_hours": 7.7, "longest_run": "Our DFT code, r²SCANh relaxation (6 atoms, 5×5×5 k-mesh, spin-polarised, 13 steps): 17 min on 16 vCPUs (AMD EPYC)"}]}, "without_a_value": [{"methods": ["r²SCAN0 in our DFT code", "AM05 in VASP"], "why": "It gave no result. The electrons did not reach self-consistency."}, {"methods": ["PBE+U in our DFT code"], "why": "Our set-up doesn't run it: PBE+U's Hubbard U and elements' energies were fitted to oxides, and don't hold in an alloy."}], "notes_on_the_results": {"notes_on_several_methods": [{"methods": ["SCAN", "HSE06", "HSE06+D3", "HSEsol", "r²SCANh"], "note": "Its ground state is ferrimagnetic by opposed spins, unequal in size or number, on sites that are all alike in the starting structure."}, {"methods": ["HSE06", "HSE06+D3", "HSEsol", "r²SCANh"], "note": "Its relaxed structure has space group Imma."}]}}